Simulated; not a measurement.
{"formula": "Dy2S3", "space_group": "Pnma", "property": "band gap under pressure", "method": {"name": "r²SCAN, from cells of slightly less and more volume with the shape and atoms relaxed, at 0 K", "program": "our DFT code", "known_error": "In our tests of r²SCAN on nine mostly stiff crystals without moments, the gap's dE/d ln V was on average 1.0 eV from the measured one and its dE/dP 7 meV per GPa, though a soft crystal's error per GPa can be many times that; none of those tests used our PAW files with 4f in the core."}, "notes": ["With 4f held in the core, the band edges are those of the other electrons, and the real crystal may have a 4f level between them.", "The remaining notes are on the crystal's structure and ground state.", "A real form can lie above another if it is made at high pressure or temperature. DFT can also misrank two forms, as r²SCAN puts rutile above anatase, and hcp Co above bcc.", "Dy is calculated as trivalent, with its 4f electrons held in the core, so their moment and levels are left out. Its PAW file is pslibrary's, regenerated with an added f projector that was set by agreement with VASP."], "caution": "The crystal's structure or ground state is in some doubt; see the notes after the results.", "values": {"gap_slope_with_pressure_meV_per_GPa": -25.6, "gap_slope_with_log_volume_eV": 2.22, "least_direct_gap_slope_with_log_volume_eV": 2.48, "hydrostatic_bulk_modulus_GPa": 86.6}, "structure": {"cell": {"a": 7.303, "b": 3.876, "c": 15.158}, "sites": [["Dy", "4c", 0.1392, 0.25, 0.2049], ["Dy", "4c", 0.2661, 0.25, 0.9575], ["S", "4c", 0.0105, 0.25, 0.3927], ["S", "4c", 0.1521, 0.25, 0.7816], ["S", "4c", 0.377, 0.25, 0.5679]], "relaxed_in": "r²SCAN", "starting_structure": "a measured one from the Crystallography Open Database"}, "ground_state": {"method": "r²SCAN", "program": "our DFT code", "energy_above_hull_meV_per_atom": 13, "band_gap_eV": 1.03, "magnetic_order_without_4f_moments": "none"}, "notes_on_the_results": {"notes": ["With 2% less and more volume (steps of 0.02 in ln V), and the shape and atoms relaxed, the pressure changes by +1.82 and −1.65 GPa, which is a bulk modulus of 86.6 GPa. Each 1% of volume changes a by 0.43%, b by 0.25% and c by 0.32%.", "The r²SCAN gap changes by −47 meV when squeezed and by +42 meV when stretched, so dE/d ln V is 2.22 eV and dE/dP is −25.6 meV per GPa.", "The least direct gap changes by −53 meV when squeezed and by +46 meV when stretched, so its dE/d ln V is 2.48 eV and its dE/dP is −28.6 meV per GPa.", "The remaining notes are on the crystal's structure and ground state.", "The crystal lies 13 meV per atom above another structure of this formula, one built by analogy with a form of Tm₂S₃, in space group Ia-3.", "At its size, the gap in r²SCAN is typically 20 to 40% too narrow, by our tests, and can be under half the real one."]}, "run_times": {"this_property": ["Our DFT code, r²SCAN relaxation in a fixed cell, 8 runs (20 atoms, 96 k-points): from 10 s (3 steps) to 41 s (5 steps) on 16 vCPUs (AMD EPYC), summing to 2.9 min.", "Our DFT code, r²SCAN single point with band energies, 3 runs (20 atoms, 24 k-points): from 10 s (bands at 35 k-points) to 11 s (bands at 36 k-points) on 16 vCPUs (AMD EPYC), summing to 31 s.", "Together these used 55 vCPU-minutes."]}}